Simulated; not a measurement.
{"formula": "Gd3NbO7", "space_group": "Cmcm", "property": "phonon spectrum", "method": {"name": "harmonic phonons by finite displacements in r²SCAN", "program": "Our DFT code for the forces and phonopy 4.13 for the interpolation, with our own scripts for the force constants and sums", "known_error": "In our tests of r²SCAN, 11 of 136 crystals with a measured structure had an imaginary mode, and in 7 crystals whose lowest mode was at 20i to 73i cm⁻¹, VASP's lay within 9 cm⁻¹ of it."}, "notes": ["The force constants are from frozen waves at 6 distinct wavevectors, on a superlattice that is at least 12 Å across.", "Its magnetic state has less symmetry than its space group, as has any distortion that comes with it, which can split modes, and where it makes two kinds of one named point, the softer is listed.", "The LO–TO splitting is from Born charges and ε∞ found by perturbation theory in our DFT code with PBEsol, on the crystal as relaxed in PBEsol, so the longitudinal modes and the highest frequency are less sure than the rest.", "The zone's boundary is listed only where a wave doubles the cell.", "The dispersion's lines are in the reciprocal axes of the conventional cell, and run from Γ up to the wave that doubles the primitive cell. A point with * is interpolated, which is least sure for the lowest branches, and can make a real mode imaginary. At ζ = 0 the longitudinal modes have their shift for that direction.", "A negative frequency is an imaginary one.", "Wavevectors q are in the reciprocal axes of the conventional cell. After ≡ comes the shortest equivalent one.", "The remaining notes are on the crystal's structure and ground state.", "In a wide-gap oxide of Ti, V, Nb, Ta, Mo or W, the gap in r²SCAN is typically 0 to 15% below the measured edge of absorption, by our tests.", "r²SCAN can choose the wrong magnetic order, or give one to a crystal that really has none."], "caution": "Some of these results are doubtful; see the notes after them.", "values": {"has_imaginary_modes": true, "most_imaginary_frequency_cm-1": -58, "most_imaginary_at": "Γ", "highest_frequency_cm-1": 832, "optical_frequencies_at_gamma_cm-1": [-58, -42, 69, 81, 82, 84, 84, 96, 121, 122, 128, 134, 151, 155, 158, 167, 171, 177, 178, 180, 182, 198, 206, 236, 241, 243, 254, 260, 275, 277, 287, 288, 310, 311, 320, 328, 328, 345, 349, 370, 372, 382, 383, 398, 399, 423, 453, 460, 460, 463, 469, 472, 482, 519, 530, 567, 581, 592, 611, 615, 663, 745, 832], "frequencies_at_zone_boundary_cm-1": {"q = (1, 0, 0) ≡ (0, 1, 0)": [-55, -53, 46, 71, 73, 88, 89, 91, 94, 96, 102, 103, 110, 113, 119, 124, 135, 141, 168, 179, 180, 184, 189, 190, 211, 218, 238, 241, 242, 265, 270, 277, 278, 283, 307, 325, 326, 328, 335, 340, 343, 367, 368, 372, 380, 389, 401, 405, 423, 430, 471, 481, 492, 496, 503, 522, 538, 544, 566, 589, 612, 615, 679, 686, 747, 827], "q = (1, 0, 1/2) ≡ (0, 1, 1/2)": [-54, -54, 80, 80, 88, 88, 94, 94, 96, 96, 107, 107, 108, 108, 131, 131, 134, 134, 186, 186, 198, 198, 200, 200, 205, 205, 234, 234, 236, 236, 275, 275, 312, 312, 312, 312, 314, 314, 331, 331, 350, 350, 379, 379, 394, 394, 407, 407, 426, 426, 444, 444, 492, 492, 515, 515, 559, 559, 600, 600, 618, 618, 647, 647, 800, 800], "q = (0, 0, 1/2)": [-47, -47, 72, 72, 72, 72, 90, 90, 99, 99, 113, 113, 118, 118, 147, 147, 163, 163, 167, 167, 173, 173, 200, 200, 204, 204, 229, 229, 243, 243, 284, 284, 305, 305, 314, 314, 320, 320, 337, 337, 346, 346, 384, 384, 386, 386, 405, 405, 427, 427, 457, 457, 471, 471, 509, 509, 546, 546, 561, 561, 637, 637, 645, 645, 804, 804], "q = (1/2, 1/2, 0)": [31, 48, 51, 59, 65, 75, 81, 87, 100, 104, 109, 111, 112, 125, 126, 131, 133, 155, 156, 163, 169, 189, 194, 199, 213, 217, 246, 253, 264, 267, 267, 268, 276, 284, 302, 303, 305, 334, 336, 344, 349, 361, 366, 377, 382, 390, 401, 411, 419, 433, 456, 463, 470, 479, 496, 540, 542, 561, 573, 587, 602, 612, 646, 708, 746, 829], "q = (1/2, 1/2, 1/2)": [50, 50, 62, 62, 82, 82, 92, 92, 98, 98, 111, 111, 130, 130, 136, 136, 148, 148, 164, 164, 186, 186, 201, 201, 208, 208, 235, 235, 252, 252, 282, 282, 290, 290, 309, 309, 323, 323, 339, 339, 351, 351, 380, 380, 386, 386, 393, 393, 426, 426, 451, 451, 470, 470, 519, 519, 555, 555, 590, 590, 628, 628, 651, 651, 800, 800]}, "dispersion_cm-1": {"(ζ, 0, 0)": {"ζ = 0": [-58, 0, 0, 0, 57, 69, 81, 84, 84, 96, 121, 121, 122, 128, 134, 151, 155, 158, 171, 177, 178, 180, 182, 198, 202, 206, 236, 241, 243, 259, 260, 275, 277, 287, 288, 311, 313, 320, 328, 328, 345, 370, 372, 382, 383, 398, 399, 423, 443, 460, 460, 461, 463, 469, 482, 519, 530, 552, 567, 581, 611, 615, 663, 678, 745, 832], "ζ = 1/2*": [15, 48, 54, 60, 62, 76, 79, 85, 102, 109, 110, 111, 115, 123, 130, 137, 137, 149, 150, 158, 185, 185, 194, 203, 204, 223, 246, 259, 259, 263, 264, 268, 269, 279, 293, 308, 315, 336, 344, 352, 358, 360, 361, 367, 371, 385, 402, 411, 433, 434, 450, 464, 471, 472, 498, 538, 544, 560, 572, 594, 603, 612, 674, 675, 749, 829], "ζ = 1": [-55, -53, 46, 71, 73, 88, 89, 91, 94, 96, 102, 103, 110, 113, 119, 124, 135, 141, 168, 179, 180, 184, 189, 190, 211, 218, 238, 241, 242, 265, 270, 277, 278, 283, 307, 325, 326, 328, 335, 340, 343, 367, 368, 372, 380, 389, 401, 405, 423, 430, 471, 481, 492, 496, 503, 522, 538, 544, 566, 589, 612, 615, 679, 686, 747, 827]}, "(0, ζ, 0)": {"ζ = 0": [-58, -42, 0, 0, 0, 69, 81, 82, 84, 84, 96, 121, 122, 128, 134, 151, 158, 167, 168, 171, 177, 179, 180, 182, 206, 217, 236, 241, 243, 254, 273, 275, 277, 288, 310, 311, 320, 328, 328, 345, 346, 349, 371, 372, 382, 383, 399, 423, 453, 454, 460, 463, 469, 472, 482, 519, 527, 530, 581, 592, 611, 615, 663, 670, 745, 832], "ζ = 1/2*": [-56, -48, 46, 52, 70, 82, 86, 86, 86, 94, 108, 112, 116, 122, 122, 131, 142, 146, 147, 172, 176, 180, 184, 204, 213, 226, 228, 239, 247, 250, 273, 286, 290, 293, 301, 312, 318, 335, 336, 338, 348, 359, 362, 362, 376, 396, 400, 418, 425, 449, 459, 474, 483, 490, 497, 513, 530, 535, 575, 603, 603, 615, 672, 677, 747, 829], "ζ = 1": [-55, -53, 46, 71, 73, 88, 89, 91, 94, 96, 102, 103, 110, 113, 119, 124, 135, 141, 168, 179, 180, 184, 189, 190, 211, 218, 238, 241, 242, 265, 270, 277, 278, 283, 307, 325, 326, 328, 335, 340, 343, 367, 368, 372, 380, 389, 401, 405, 423, 430, 471, 481, 492, 496, 503, 522, 538, 544, 566, 589, 612, 615, 679, 686, 747, 827]}, "(0, 0, ζ)": {"ζ = 0": [-58, -42, 0, 0, 0, 72, 81, 82, 84, 96, 100, 121, 123, 128, 134, 154, 155, 158, 167, 171, 177, 178, 180, 182, 198, 216, 241, 243, 254, 260, 275, 277, 287, 288, 310, 311, 320, 324, 328, 345, 349, 370, 372, 382, 383, 398, 399, 413, 423, 453, 460, 463, 469, 472, 482, 519, 530, 549, 567, 581, 592, 615, 663, 677, 745, 832], "ζ = 1/4*": [-55, -42, 39, 40, 65, 80, 84, 87, 88, 94, 110, 117, 125, 127, 144, 149, 161, 161, 162, 167, 172, 174, 178, 188, 201, 221, 234, 238, 251, 251, 283, 283, 289, 295, 309, 314, 317, 330, 336, 339, 347, 355, 374, 384, 391, 395, 396, 411, 423, 441, 454, 461, 471, 476, 489, 524, 529, 554, 565, 566, 612, 624, 656, 666, 767, 826], "ζ = 1/2": [-47, -47, 72, 72, 72, 72, 90, 90, 99, 99, 113, 113, 118, 118, 147, 147, 163, 163, 167, 167, 173, 173, 200, 200, 204, 204, 229, 229, 243, 243, 284, 284, 305, 305, 314, 314, 320, 320, 337, 337, 346, 346, 384, 384, 386, 386, 405, 405, 427, 427, 457, 457, 471, 471, 509, 509, 546, 546, 561, 561, 637, 637, 645, 645, 804, 804]}}, "density_of_states": {"bin_width_cm-1": 50, "percent_of_modes": [2, 11, 12, 9, 8, 8, 10, 9, 6, 6, 4, 4, 4, 2, 0, 1, 2], "percent_imaginary": 1.3}, "mean_frequency_cm-1": null, "zero_point_energy_meV_per_atom": null, "vibrational_entropy_J_per_K_mol_atoms": null, "isochoric_heat_capacity_J_per_K_mol_atoms": null}, "structure": {"cell": {"a": 7.479, "b": 10.617, "c": 7.563}, "sites": [["Gd", "4a", 0, 0, 0], ["Gd", "8g", 0.2325, 0.2678, 0.25], ["Nb", "4b", 0, 0.5, 0], ["O", "4c", 0, 0.1365, 0.25], ["O", "4c", 0, 0.4361, 0.25], ["O", "4c", 0, 0.871, 0.25], ["O", "16h", 0.1952, 0.3765, 0.5315]], "relaxed_in": "r²SCAN", "starting_structure": "a calculated one from the Materials Project"}, "ground_state": {"method": "r²SCAN", "program": "our DFT code", "energy_above_hull_meV_per_atom": 0, "magnetic_order": "antiferromagnetic", "kind_of_order_is_decided_in_this_method": false}, "notes_on_the_results": {"notes": ["There are imaginary modes at 4 of the 6 wavevectors that were calculated. The lowest calculated mode is 58i cm⁻¹ at Γ. It has 89% of its kinetic energy on Gd and 11% on O, and moves the atoms mostly along a. Gd moves furthest. So the crystal would distort at 0 K, unless zero-point motion prevents it. Heat can make such a structure stable, which harmonic phonons can't show.", "The optical frequencies at Γ are without the shift of the longitudinal modes, which takes none above the highest.", "The sums over the modes don't count as values, since they need every mode to be real. With every imaginary mode, which is 1.3% of all, taken as a real one of the same size, the sums over the zone give a mean frequency of 311 cm⁻¹, a zero-point energy of 57.8 meV per atom, and at 298 K an entropy of 23.5 and a heat capacity of 20.1 J/(K·mol of atoms). The lowest gap in the spectrum runs from 708 to 745 cm⁻¹.", "The forces are those of its calculated antiferromagnetic order at 0 K.", "The remaining notes are on the crystal's structure and ground state.", "The magnetic order is undecided, since the lowest states are too close to rank with confidence.", "The gap depends on the order: in r²SCAN and on the same k-points, another state, with a net moment of 7.0 μB per formula unit, has a gap that is 0.19 eV narrower."]}, "run_times": {"this_property": ["Our DFT code, r²SCAN single point, 158 runs (spin-polarised): from 40 s (22 atoms, 64 k-points) to 10 min (44 atoms, 32 k-points) on 16 vCPUs, summing to 7.3 h.", "Our DFT code, PBEsol single point (22 atoms, 36 k-points, spin-polarised): 38 s on 4 vCPUs (AMD EPYC).", "Our DFT code, PBEsol single point (22 atoms, 128 k-points, spin-polarised): 87 s on 16 vCPUs (Intel Xeon).", "Our DFT code, PBEsol relaxation (22 atoms, 36 k-points, spin-polarised, 6 steps): 3.0 min on 16 vCPUs (Intel Xeon).", "Our DFT code, PBEsol single point with band energies, 2 runs (22 atoms, 128 k-points, spin-polarised): 2.0 min (bands at 10 k-points) and 2.6 min (bands at 74 k-points) on 16 vCPUs (Intel Xeon).", "Our DFT code, PBEsol DFPT permittivity and Born charges with their ground state (22 atoms, 60 k-points, 160-point k-mesh for the field's response in a reduced basis, spin-polarised): 7.8 min on 16 vCPUs (AMD EPYC).", "phonopy, phonon spectrum and thermal properties from given force constants (22 atoms): 5 s on 4 vCPUs (AMD EPYC).", "phonopy, phonon density of states from given force constants (22 atoms): 3 s on 4 vCPUs (AMD EPYC).", "phonopy, phonon dispersion from given force constants (22 atoms): 2 s on 4 vCPUs (AMD EPYC).", "Together these used 121 vCPU-hours."]}}